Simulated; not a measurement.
{"formula": "C16H17NO5", "space_group": "P-1", "property": "relaxed structure and formation energy", "method": {"name": "r²SCAN+rVV10", "program": "dft", "known_error": "On molecular and organic crystals with hydrogen in our tests, none with a Hubbard U, it put 14 formation energies 0.1 eV per atom below their measured enthalpies, and made volumes 5% too small, on average. Its competing phases and elements may have used any of our builds. Put on one zero, their energies agreed within 0.13 meV per atom in nine of ten, but about one magnetic run in fifty ended in another state."}, "notes": ["The hull is built from a list of measured and predicted phases of these elements, in the same method. Most of those were relaxed by a learned potential and then loosely by DFT, which in a few left the potential's cell as it was.", "The formation energy leaves out zero-point energy, which matters with so much hydrogen, and in our tests those of compounds rich in N–H bonds lay 0.06 to 0.19 eV per atom below their measured enthalpies.", "The cohesive energy is relative to free atoms, and not to free molecules.", "An organic compound can lie far above the hull and still keep, since its bonds change only over high barriers.", "The groups are judged by their atoms' distances, and leave out bonds to metals.", "A label such as C1 counts that element's sites, in the structure's order.", "The formation energy is relative to graphite, H₂ molecules, O₂ molecules and N₂ molecules.", "Our list of phases has no other structure of this formula, so none was compared.", "In a crystal of molecules, the gap in r²SCAN+rVV10 was typically 35 to 45% narrower than by G₀W₀ in our tests."], "values": {"formation_energy_eV_per_atom": -0.315, "energy_above_hull_meV_per_atom": 167, "cohesive_energy_eV_per_atom": 4.98, "band_gap_eV": 2.72, "gap_is_direct": true, "least_direct_gap_eV": 2.72, "density_g_per_cm3": 1.48, "volume_Å3_per_atom": 8.7, "magnetic_order": "none", "covalent_groups_of_non_metals_per_formula_unit": {"C8H12NO": 1, "C8H5O4": 1}, "dimensions_of_bonding": 0, "is_polar": false, "nearest_neighbours_Å": {"H–N": 1.02, "C–H": 1.08, "H–O": 1.12, "C–O": 1.24, "C–C": 1.38}, "neighbours": {"C1, C2, C5, C6, C7, C8, C9 and C11": "1 H at 1.08 Å and 2 C at 1.38 to 1.40 Å (C–C–C 119 to 123°)", "C3": "2 C at 1.38 and 1.39 Å and 1 N at 1.46 Å", "C4": "1 O at 1.36 Å and 2 C at 1.39 and 1.40 Å", "C10": "2 H at 1.10 Å (108° apart), 1 O at 1.43 Å and 1 C at 1.51 Å (O–C–C 108°)", "C12": "3 H at 1.09 Å and 1 C at 1.51 Å", "C13 and C14": "2 O at 1.24 to 1.29 Å (121° apart) and 1 C at 1.51 Å", "C15 and C16": "3 C at 1.40 to 1.51 Å", "H1, H2, H5, H6, H7, H9, H10, H12, H13, H14, H15, H16 and H17": "1 C at 1.08 to 1.10 Å", "H3": "1 N at 1.04 Å, facing 1 O at 1.75 Å (N–H···O 161°)", "H4": "1 N at 1.05 Å, facing 1 O at 1.74 Å (N–H···O 154°)", "H8": "1 N at 1.02 Å, facing 1 O at 2.06 Å (N–H···O 135°)", "H11": "2 O at 1.12 and 1.26 Å (178° apart)", "O1": "2 C at 1.36 and 1.43 Å (118° apart)", "O2 and O3": "1 H at 1.12 to 1.26 Å and 1 C at 1.27 to 1.29 Å", "O4 and O5": "1 C at 1.24 to 1.25 Å", "N": "3 H (1 at 1.02, 1 at 1.04 and 1 at 1.05 Å) and 1 C at 1.46 Å"}, "lowest_mixture_of_other_formulas": [{"formula": "C", "share_of_atoms": 0.385}, {"formula": "H2O", "space_group": "R-3", "share_of_atoms": 0.308, "formation_energy_eV_per_atom": -1.067, "structure_is_from": "the Materials Project"}, {"formula": "NH3·H2O", "space_group": "Pbca", "share_of_atoms": 0.179, "formation_energy_eV_per_atom": -0.675}, {"formula": "CH4", "space_group": "I-43m", "share_of_atoms": 0.128, "formation_energy_eV_per_atom": -0.258, "structure_is_from": "the Materials Project"}], "energy_above_that_mixture_meV_per_atom": 167}, "structure": {"cell": {"a": 3.802, "b": 9.329, "c": 19.403, "alpha": 89.72, "beta": 80.72, "gamma": 88.41}, "sites": [["C", "2i", 0.0472, 0.3891, 0.1659], ["C", "2i", 0.0134, 0.6016, 0.9023], ["C", "2i", 0.0175, 0.7385, 0.7976], ["C", "2i", 0.1445, 0.7189, 0.9337], ["C", "2i", 0.1433, 0.8562, 0.8282], ["C", "2i", 0.2076, 0.1802, 0.5144], ["C", "2i", 0.2118, 0.3286, 0.5162], ["C", "2i", 0.2104, 0.8463, 0.8965], ["C", "2i", 0.3065, 0.1025, 0.5695], ["C", "2i", 0.3274, 0.8155, 0.0358], ["C", "2i", 0.3151, 0.3955, 0.573], ["C", "2i", 0.3598, 0.7657, 0.1086], ["C", "2i", 0.455, 0.5857, 0.3175], ["C", "2i", 0.4644, 0.9388, 0.3216], ["C", "2i", 0.4189, 0.1672, 0.6267], ["C", "2i", 0.4234, 0.3192, 0.6285], ["H", "2i", 0.0411, 0.4955, 0.0674], ["H", "2i", 0.148, 0.4799, 0.1907], ["H", "2i", 0.1702, 0.3442, 0.289], ["H", "2i", 0.2175, 0.1667, 0.2843], ["H", "2i", 0.1319, 0.1254, 0.4701], ["H", "2i", 0.1004, 0.7384, 0.1378], ["H", "2i", 0.1381, 0.3916, 0.4735], ["H", "2i", 0.1842, 0.7614, 0.6918], ["H", "2i", 0.1418, 0.908, 0.037], ["H", "2i", 0.1922, 0.9553, 0.7993], ["H", "2i", 0.3502, 0.7613, 0.264], ["H", "2i", 0.3056, 0.9867, 0.5692], ["H", "2i", 0.32, 0.9369, 0.9194], ["H", "2i", 0.3201, 0.5112, 0.5755], ["H", "2i", 0.4146, 0.1534, 0.9933], ["H", "2i", 0.4655, 0.8503, 0.1373], ["H", "2i", 0.5375, 0.6714, 0.1068], ["O", "2i", 0.1971, 0.6989, 0.0007], ["O", "2i", 0.3505, 0.641, 0.263], ["O", "2i", 0.3479, 0.8957, 0.2675], ["O", "2i", 0.4535, 0.454, 0.327], ["O", "2i", 0.481, 0.0697, 0.3342], ["N", "2i", -0.0486, 0.7473, 0.7256]], "relaxed_in": "r²SCAN+rVV10", "before_relaxation": {"source": "a measured one from the Crystallography Open Database", "space_group": "P-1", "cell": {"a": 3.998, "b": 9.26, "c": 19.823, "alpha": 89.67, "beta": 84.95, "gamma": 86.71}, "sites": [["C", "2i", 0.0213, 0.3928, 0.1648], ["C", "2i", 0.0285, 0.6023, 0.9028], ["C", "2i", 0.0534, 0.7289, 0.7981], ["C", "2i", 0.1578, 0.7186, 0.9335], ["C", "2i", 0.1782, 0.8452, 0.8277], ["C", "2i", 0.2093, 0.1773, 0.5195], ["C", "2i", 0.2207, 0.3247, 0.5199], ["C", "2i", 0.2326, 0.84, 0.8958], ["C", "2i", 0.3206, 0.0986, 0.5732], ["C", "2i", 0.3371, 0.815, 0.0353], ["C", "2i", 0.3401, 0.3917, 0.5742], ["C", "2i", 0.3494, 0.7701, 0.1075], ["C", "2i", 0.4114, 0.5907, 0.3184], ["C", "2i", 0.4263, 0.9455, 0.3207], ["C", "2i", 0.4489, 0.1625, 0.6278], ["C", "2i", 0.4582, 0.315, 0.6286], ["H", "2i", 0.0246, 0.4793, 0.0718], ["H", "2i", 0.1052, 0.4714, 0.1854], ["H", "2i", 0.1115, 0.3437, 0.2843], ["H", "2i", 0.1184, 0.1867, 0.2833], ["H", "2i", 0.1274, 0.1307, 0.4835], ["H", "2i", 0.1265, 0.7531, 0.1269], ["H", "2i", 0.1485, 0.3793, 0.4839], ["H", "2i", 0.1982, 0.73, 0.7015], ["H", "2i", 0.1985, 0.9039, 0.0324], ["H", "2i", 0.2261, 0.9274, 0.8023], ["H", "2i", 0.277, 0.779, 0.2675], ["H", "2i", 0.3092, 0.9986, 0.5728], ["H", "2i", 0.3195, 0.9184, 0.916], ["H", "2i", 0.3417, 0.4921, 0.5744], ["H", "2i", 0.4385, 0.1685, 0.9849], ["H", "2i", 0.4395, 0.8454, 0.1323], ["H", "2i", 0.4903, 0.683, 0.1099], ["O", "2i", 0.1981, 0.7018, 0.0007], ["O", "2i", 0.2781, 0.6473, 0.268], ["O", "2i", 0.2904, 0.9038, 0.2695], ["O", "2i", 0.4302, 0.4584, 0.3262], ["O", "2i", 0.4553, 0.0754, 0.3308], ["N", "2i", 0.0002, 0.7325, 0.7259]]}}, "measured": ["Measured at 292 K: a = 3.998 Å, b = 9.260 Å, c = 19.823 Å, α = 89.67°, β = 84.95° and γ = 86.71° (Jagan and Sivakumar, Acta Crystallographica C, 2011; COD 2018263). The relaxed volume is 7.0% smaller. In the measured cell, the relaxed fractional coordinates put every atom but H within 0.30 Å of its measured place, and every H within 0.43 Å. A measured place of H is often rough, above all where it was found with X-rays, which hardly see H and put it too near the atom that it is bonded to."], "notes_on_the_results": {"notes": ["DFT reaches this structure both by itself and after a learned potential has taken the relaxation's first steps. No distortion of lower symmetry was looked for, except any that an order of spins or orbitals brings, so the crystal may be unstable against one.", "Its volume ends 7% smaller than in the measured structure from which it began. The calculation leaves out thermal and zero-point expansion.", "The strongest bonds, judged by their lengths, form separate C₈H₁₂ON and C₈H₅O₄ groups, and the shortest contact between those is H–O at 1.74 Å. Between atoms other than H it is O–N at 2.72 Å.", "No moments survive from a start with parallel spins.", "The band gap is direct, at Γ. The conduction bands are as low at the zone-boundary point k = (0, 0, 0.5), to within 0.01 eV. Here k is in the reciprocal axes of the conventional cell."]}, "run_times": {"relaxation_and_ground_state": ["The learned potential PET-MAD, first guess at the structure, which DFT may not use (78 atoms): 58 s on 4 vCPUs (Intel Xeon).", "r²SCAN+rVV10 single point, 2 runs (78 atoms, 18 k-points, spin-polarised): 16 to 21 s each on 16 vCPUs (AMD EPYC).", "r²SCAN+rVV10 relaxation, 5 runs (78 atoms): from 15 s (12 k-points, 2 steps) to 66 s (10 k-points, 18 steps) on 16 vCPUs, summing to 3.2 min.", "r²SCAN+rVV10 single point with band energies, 2 runs (78 atoms, 16 k-points): 13 s (bands at 14 k-points) and 24 s (bands at 60 k-points) on 16 vCPUs.", "Together these used 75 vCPU-minutes."]}}